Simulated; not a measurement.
{"fragment": "CH3CHC(O)CCHCHC", "formula": "C7H6O", "face": "Ir(111)", "about": "Part of a network of reactions for the thermal atomic layer deposition of Ir on itself. The slab was cut from the crystal at rev-vdW-DF2's lattice (a = 3.859 Å), and is 11.1 Å thick, with its lowest 67% of atoms held. In rev-vdW-DF2's tests of this slab with Cl, CO and an adatom, a finer k-mesh than the energies' moved an energy of adsorption by up to 0.02 eV (1.0%), a wider cell (where the site was the same) by 0.05 eV (2.3%), and more held layers by 0.06 eV (2.9%), where the percentages are of those energies' mean size.", "method": "Plane-wave PAW DFT. rev-vdW-DF2 made the structures and vibrations, from starts that learned potentials proposed, and r²SCAN+rVV10, optB88-vdW and RPBE are single points on those structures. optB88-vdW is close kin to rev-vdW-DF2, so their agreement shows little, and RPBE has no dispersion, so it binds large fragments too weakly. A star marks what is adsorbed. Each fragment is alone in its cell on a clean face, where a film that grows is crowded and rough. Energies are electronic, with no zero-point energy unless they say so. The slab is Ir96, with its lowest 64 atoms held, in a cell of 1.03 nm² by 27.5 Å, with a dipole correction. Its k-mesh is 2×2 shifted for structures and 3×3 shifted for energies, which are extrapolated from a Gaussian smearing of 0.2 eV. Each energy had a search for lower electronic states. rev-vdW-DF2's also tested for a magnet, and the other methods have spin only where it found one. Free molecules and solids were relaxed in rev-vdW-DF2 too, in cells and meshes of their own, and each method has one cutoff for them and the slab. Atoms count as bonded within 1.22 times the sum of their covalent radii plus 0.1 Å, and hollows of different stacking aren't told apart. Wavenumbers are with the slab held still, so by the reduced mass the stretch of a bond to one of its atoms is too low, by up to about half where that atom is much the lighter.", "search": "The learned potential PET-MAD relaxed 112 starts, which were made by docking it at random sites. It then tried 96 changes to the lowest. Another learned potential relaxed 144 more starts. DFT relaxed 5 of the proposed structures.", "known_errors": ["Against 9 binding energies of H, O and small molecules on Ru, Rh and Ir, derived from measurements, the mean absolute error was 0.33 eV (29% of the mean size) in rev-vdW-DF2, 0.49 (43%) in r²SCAN+rVV10, 0.33 (29%) in optB88-vdW and 0.29 (25%) in RPBE. In rev-vdW-DF2, all of them were too strong. RPBE's error is mostly that of NH₃ and two alkanes, which it binds too weakly or not at all. In rev-vdW-DF2, 7 differences between them of over 0.2 eV (0.61 on average) were 25% off, and 100% had the right sign. So rev-vdW-DF2 missed our pass mark (0.2 eV and 25%, with differences under 50% off and 85% right in sign). Trends between faces are barely tested. No measured case had a halogen, a precursor or a large ligand, or was on Mo or a compound.", "A random 75 early fragments were searched again, about three times as hard and from another seed. In rev-vdW-DF2 that found a state over 0.1 eV lower (3% of a mean formation energy) in 6 of them, by at most 0.8 eV. The larger ones among them had had about 50 to 65 starts on PET-MAD, where later ones have 112."], "first_starts_that_became_something_else_on_PET-MAD": {"CH3CHC(O)CCHCCH*": 4, "CH3CHCCCHCHC* + O*": 1, "cyclo[C(O)CCHCHCCH(CH3)]*": 1, "cyclo[C(CHCH3)CCHCHCO]*": 1, "others": 1}, "formation_energy_eV": {"reaction": "7 CH4(g) + H2O(g) → CH3CHC(O)CCHCHC* + 12 H2(g)", "rev-vdW-DF2": 6.68, "r²SCAN+rVV10": 7.25, "optB88-vdW": 6.71, "RPBE": 9.48, "range": "2.80 eV, 37% of their mean size (0.57 eV without RPBE)", "signs": "agree"}, "in_rev-vdW-DF2": {"bonded": "C to 3 Ir; C to 1 Ir (×3); O to 1 Ir", "bonds_to_the_slab_Å": {"C1–Ir(s)": [1.98, 2.03, 2.11], "C2–Ir(s)": [2.31], "C6–Ir(s)": [1.99], "O8–Ir(s)": [2.11], "C9–Ir(s)": [2.18]}, "own_bonds_Å": {"C1–C2": 1.43, "C2–C4": 1.47, "C4–C6": 1.36, "C6–C7": 1.47, "C7–O8": 1.31, "C7–C9": 1.47, "C9–C11": 1.51}, "bader_charge_e": -0.77, "bader_charges_e": {"C1": -0.38, "C2": -0.04, "C4": 0.03, "C6": -0.18, "C7": 0.69, "O8": -1.03, "C9": -0.08, "C11": 0.04}, "work_function_eV": {"clean": 5.75, "with_it": 4.87}, "d_band_centre_of_the_bonded_atoms_when_clean_eV": -2.13, "largest_move_of_a_slab_atom_Å": 0.14, "wavenumbers_cm-1": "97 125 156 210 227 245 283 317 326 359 383 432 469 504 527 593 653 691 772 847 874 919 939 988 1026 1042 1116 1183 1249 1270 1314 1331 1349 1407 1424 1529 2907 2968 2987 2999 3026 3039", "poses_and_their_eV_above_it_on_the_structures_mesh": [["C to 3 Ir; C to 1 Ir (×3); O to 1 Ir", 0.0], ["C to 3 Ir; C to 1 Ir (×4); C to 2 Ir; O to 1 Ir", 0.02], ["C to 3 Ir; C to 1 Ir (×3); O to 1 Ir", 0.03], ["C to 3 Ir; C to 1 Ir (×3)", 0.23]], "structure_Å": "C1 0.00 0.00 1.33; C2 -0.14 -1.06 2.28; H3 0.74 -1.28 2.91; C4 -1.42 -1.57 2.80; H5 -1.44 -1.89 3.84; C6 -2.51 -1.75 2.01; C7 -3.82 -2.39 2.18; O8 -3.86 -3.70 2.14; C9 -5.07 -1.63 2.28; H10 -4.88 -0.59 2.58; C11 -6.19 -2.28 3.06; H12 -7.12 -1.72 2.92; H13 -6.36 -3.32 2.74; H14 -5.95 -2.30 4.14; Ir(s) 0.15 -1.70 0.09; Ir(s) -1.29 0.82 0.07; Ir(s) 1.47 0.75 0.14; Ir(s) -2.60 -1.59 0.02; Ir(s) -3.97 -4.01 0.06; Ir(s) -5.36 -1.57 0.12"}, "run_times": ["a search for a fragment's poses with the learned potential PET-MAD (110 atoms): 972 s on 16 vCPUs (AMD EPYC).", "relaxations with a learned potential, and not DFT (110 atoms): 13 s on one shared H100.", "rev-vdW-DF2 relaxation of a slab, 6 runs (96 to 110 atoms): 58 to 315 s each on 16 vCPUs (AMD EPYC).", "rev-vdW-DF2 single point on a slab, with a search for lower electronic states, 3 runs (96 to 110 atoms): 30 to 845 s each on 16 vCPUs (AMD EPYC).", "r²SCAN+rVV10 single point on a slab, with a search for lower electronic states, 2 runs (96 to 110 atoms): 206 to 341 s each on 16 vCPUs (AMD EPYC).", "optB88-vdW single point on a slab, with a search for lower electronic states, 2 runs (96 to 110 atoms): 52 to 119 s each on 16 vCPUs (AMD EPYC).", "RPBE single point on a slab, with a search for lower electronic states, 2 runs (96 to 110 atoms): 39 to 106 s each on 16 vCPUs (AMD EPYC).", "rev-vdW-DF2 force constants of an adsorbate by finite differences in the DFT code, 3 runs (110 atoms): 901 to 1,157 s each on 16 vCPUs (AMD EPYC)."]}